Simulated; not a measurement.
{"formula": "BaCaFeF7", "space_group": "P2/c", "property": "refractive index and optical absorption", "method": {"name": "r²SCAN+U by independent particles, moved to HSE06's gap, without excitons, local fields, phonons or spin–orbit coupling", "program": "dft", "known_error": "We have no test on magnets, and in our tests on 54 other crystals with direct gaps over 1.2 eV, it missed the refractive index measured below the gap by 3% on average."}, "notes": ["In a magnet one shift for all transitions is crude, and those within an ion's own shell, which colour many such crystals, are missing.", "The onsets share the error of HSE06's gap. In our tests on 44 magnetic insulators of 3d metals, HSE06 missed the measured gap, mostly an edge of absorption, by 0.7 eV on average, and was usually too wide.", "The remaining notes are on the crystal's structure and ground state.", "In our tests on five chlorides and bromides, the gap in r²SCAN with a U was up to 1.5 eV too narrow. We have tested no fluoride, whose gap may be several eV too narrow.", "r²SCAN+U can choose the wrong magnetic order, or give one to a crystal that really has none."], "caution": "Some of these results are doubtful; see the notes after them.", "values": {"refractive_index_at_long_wavelengths": 1.53, "electronic_permittivity": 2.35, "refractive_index_at_589_nm": 1.55, "refractive_index_at_589_nm_by_polarisation": {"at 26° from a": 1.54, "along b": 1.54, "at 12° from c": 1.56}, "birefringence_at_long_wavelengths": 0.016, "birefringence_at_589_nm": 0.017, "abbe_number": 63, "onset_of_direct_absorption_at_1_per_μm_eV": 5.42, "onset_above_band_gap_eV": 0.15, "onset_of_direct_absorption_at_10_per_μm_eV": 6.24, "direct_absorption_at_589_nm_per_μm": 0, "efficiency_of_an_ideal_solar_cell_0.5_μm_thick_by_direct_absorption_percent": 0.0}, "structure": {"cell": {"a": 5.428, "b": 5.435, "c": 19.715, "beta": 103.71}, "sites": [["Ba", "4g", 0.1785, 0.2398, 0.4309], ["Ca", "2e", 0, 0.6798, 0.25], ["Ca", "2f", 0.5, 0.2099, 0.25], ["Fe", "4g", 0.3244, 0.2265, 0.6193], ["F", "4g", 0.0035, 0.2846, 0.9439], ["F", "4g", 0.1496, 0.0207, 0.6777], ["F", "4g", 0.24, 0.3795, 0.3102], ["F", "4g", 0.2474, 0.4971, 0.6756], ["F", "4g", 0.3412, 0.0631, 0.0632], ["F", "4g", 0.3696, 0.1218, 0.8146], ["F", "4g", 0.4778, 0.4061, 0.5596]], "relaxed_in": "r²SCAN+U (U = 2.5 eV on Fe)", "starting_structure": "a guess, made by putting other elements into another crystal's structure, and relaxing or resizing it with learned potentials"}, "ground_state": {"method": "r²SCAN+U", "program": "dft", "energy_above_hull_meV_per_atom": 3, "magnetic_order": "antiferromagnetic"}, "notes_on_the_results": {"notes": ["Every transition is moved up by 1.35 eV, which makes the least direct gap 5.27 eV, as in HSE06. That is also its band gap.", "The transition across r²SCAN+U's least direct gap, at Γ, is forbidden or nearly so: its Kane energy 2|p|²/m is under 0.01 eV. No transition at that point up to 3.0 eV higher has a mean Kane energy of 1 eV.", "Some polarisation reaches 1 per μm at 5.36 eV, but from 5.50 to 5.87 eV none does, and only at 6.12 eV do they all. The first polarisation lies at 4° from c and the last at 33° from c, 38° apart. In between, the strongest absorption falls back to 0.00 per μm, at 5.60 eV.", "Up to 12 eV, the mean ε₂, smoothed by 0.1 eV, has peaks of 1.2 at 7.2 eV, 1.1 at 7.9 eV and 1.1 at 9.1 eV.", "A weaker band lies below the main absorption, and the onset at 1 per μm may be either's."]}, "run_times": {"this_property": ["HSE06 single point with band energies (40 atoms, 12 k-points, bands at 6 k-points, spin-polarised): 65 s on 32 vCPUs (AMD EPYC).", "r²SCAN+U single point with independent-particle optics (40 atoms, 80 k-points, 20-point k-mesh for the optics, 350 bands, k·p interpolation between the k-points, spin-polarised): 3.3 min on 16 vCPUs (AMD EPYC).", "r²SCAN+U single point with independent-particle optics (40 atoms, 80 k-points, 1 k-point for the optics, 129 empty bands, spin-polarised): 3.4 min on 16 vCPUs (AMD EPYC).", "Together these used 2.4 vCPU-hours."]}}